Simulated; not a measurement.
{"formula": "C15H10BrClO3", "space_group": "P-1", "property": "spin–orbit splittings at the band edges", "method": {"name": "r²SCAN with spin–orbit coupling", "program": "dft", "known_error": "In our tests on 11 semiconductors with no atom heavier than tellurium, r²SCAN's split-off energies were typically 5% under the measured ones (in Carrier and Wei, arXiv:cond-mat/0403409), while its gaps are usually too narrow, and its spin splittings have had only one test against measurement (Sakano et al., arXiv:1205.3005)."}, "notes": ["The bands, and so the gap, were made self-consistent with spin–orbit coupling, with no atom moved.", "The crystal has an inversion, which with time reversal keeps every level twofold, so no band's spins are split.", "Coordinates of k are in the reciprocal axes of the conventional cell.", "The remaining notes are on the crystal's structure and ground state.", "In a crystal of molecules, the gap in r²SCAN+rVV10 was typically 35 to 45% narrower than by G₀W₀ in our tests."], "values": {"r²SCAN_gap_without_the_coupling_eV": 3.2, "r²SCAN_gap_with_the_coupling_eV": 3.2, "valence_top_at": "zone-boundary point k = (0.5, 0, 0)", "conduction_bottom_at": "zone-boundary point k = (0.5, 0, −0.5)", "valence_spin_splitting_meV": 0, "valence_spin_splitting_coefficient_α_eV_Å": 0, "conduction_spin_splitting_meV": 0, "conduction_spin_splitting_coefficient_α_eV_Å": 0}, "structure": {"cell": {"a": 6.609, "b": 9.875, "c": 10.647, "alpha": 90.85, "beta": 107.23, "gamma": 92.78}, "sites": [["C", "2i", 0.0056, 0.4566, 0.1757], ["C", "2i", 0.021, 0.0787, 0.6854], ["C", "2i", 0.0468, 0.7629, 1.001], ["C", "2i", 0.082, 0.2576, 0.4978], ["C", "2i", 0.0927, 0.7359, 0.4551], ["C", "2i", 0.1258, 0.8244, 0.3621], ["C", "2i", 0.1461, 0.2638, 0.0966], ["C", "2i", 0.1734, 0.374, 0.1847], ["C", "2i", 0.1868, 0.568, 0.9216], ["C", "2i", 0.1982, 0.0702, 0.64], ["C", "2i", 0.2088, 0.677, 0.0093], ["C", "2i", 0.2263, 0.1598, 0.5452], ["C", "2i", 0.3146, 0.1679, 0.1044], ["C", "2i", 0.3308, 0.8745, 0.7941], ["C", "2i", 0.3607, 0.9702, 0.6898], ["H", "2i", -0.0061, 0.0096, 0.7578], ["H", "2i", 0.0242, 0.5421, 0.2441], ["H", "2i", 0.0675, 0.8509, 0.066], ["H", "2i", 0.103, 0.3279, 0.425], ["H", "2i", 0.1817, 0.8136, 0.7581], ["H", "2i", 0.265, 0.8194, 0.329], ["H", "2i", 0.3165, 0.503, 0.9286], ["H", "2i", 0.3241, 0.3936, 0.2597], ["H", "2i", 0.3613, 0.1503, 0.5082], ["H", "2i", 0.3313, 0.9327, 0.8825], ["O", "2i", 0.284, 0.0566, 0.0505], ["O", "2i", 0.4838, 0.0355, 0.3485], ["O", "2i", 0.4939, 0.7808, 0.8229], ["Br", "2i", 0.4691, 0.711, 0.1446], ["Cl", "2i", 0.2757, 0.6142, 0.5157]], "relaxed_in": "r²SCAN+rVV10", "starting_structure": "a measured one from the Crystallography Open Database"}, "ground_state": {"method": "r²SCAN+rVV10", "program": "dft", "energy_above_hull_meV_per_atom": 251, "magnetic_order": "none"}, "notes_on_the_results": {"notes": ["Without the coupling, neither edge is a threefold level that lies clear of the other bands, so no split-off energy is given."]}, "run_times": {"this_property": ["r²SCAN single point, 2 runs (60 atoms): 15 s (16 k-points) and 35 s (60 k-points) on 16 vCPUs (Intel Xeon).", "r²SCAN single point with band energies, 3 runs (60 atoms, 16 k-points): from 12 s (bands at 15 k-points) to 24 s (bands at 66 k-points) on 16 vCPUs, summing to 57 s.", "r²SCAN+SOC single point with band energies (60 atoms, 16 k-points, with a search for the band edges over many further k-points): 84 s on 16 vCPUs (Intel Xeon).", "Together these used 51 vCPU-minutes."]}}